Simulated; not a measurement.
{"formula": "Ba2ZnTe2F2", "space_group": "P-4m2", "property": "infrared spectrum", "method": {"name": "r²SCAN+rVV10, from the harmonic vibrations at Γ and the Born charges, with the response to a field in r²SCAN", "program": "dft", "known_error": "In our tests of r²SCAN on 200 measured infrared and Raman lines of 41 crystals, half of the frequencies were within 1.6% and nine in ten within 7%, soft ones worst, but no intensity was compared with a measurement."}, "notes": ["By symmetry, the optical modes are 2A1, seen in Raman spectra alone; and 4B2 + 6E, seen in both Raman and infrared spectra.", "Only a few kinds of bond are examined in naming a mode's motion, so it may also stretch others.", "The lines are at their harmonic, transverse frequencies. Stability away from Γ wasn't calculated. Intensities are areas, averaged over directions and for a mole of the formula as it's written. A relative one has the largest as 100, and is null where symmetry forbids the line. Brackets give the direction of the field that is absorbed. Only the main shares of the kinetic energy are given.", "The values leave out spin–orbit coupling.", "The remaining notes are on the crystal's structure and ground state.", "The gap in r²SCAN+rVV10 is typically 20 to 30% too narrow, by our tests.", "With spin–orbit coupling a gap in r²SCAN+rVV10 is usually too narrow, so it needn't be nearer the real one than the gap without."], "caution": "Some of these results are doubtful; see the notes after them.", "values": {"infrared_active_lines": 10, "strongest_line_cm-1": 207, "its_intensity_km_per_mol": 601, "total_intensity_km_per_mol": 1813, "highest_polar_longitudinal_frequency_cm-1": 331, "lines": [{"frequency_cm-1": 64, "symmetry": "E (⊥ c)", "relative_intensity": 0, "raman_active": true, "kinetic_energy": "Te 55%, Ba 23%, Zn 21%"}, {"frequency_cm-1": 74, "symmetry": "B2 (∥ c)", "relative_intensity": 13, "raman_active": true, "kinetic_energy": "Ba 50%, Te 44%"}, {"frequency_cm-1": 77, "symmetry": "E (⊥ c)", "relative_intensity": 7, "raman_active": true, "kinetic_energy": "Ba 49%, Te 33%"}, {"frequency_cm-1": 101, "symmetry": "E (⊥ c)", "relative_intensity": 6, "raman_active": true, "kinetic_energy": "Ba 68%, Te 24%"}, {"frequency_cm-1": 104, "symmetry": "A1", "relative_intensity": null, "raman_active": true, "kinetic_energy": "Te 63%, Ba 37%"}, {"frequency_cm-1": 136, "symmetry": "A1", "relative_intensity": null, "raman_active": true, "kinetic_energy": "Ba 63%, Te 37%"}, {"frequency_cm-1": 148, "symmetry": "E (⊥ c)", "relative_intensity": 60, "raman_active": true, "kinetic_energy": "Zn 49%, Te 48%", "motion": "stretches Zn–Te"}, {"frequency_cm-1": 171, "symmetry": "B2 (∥ c)", "relative_intensity": 28, "raman_active": true, "kinetic_energy": "Zn 79%", "motion": "stretches Zn–Te"}, {"frequency_cm-1": 207, "symmetry": "E (⊥ c)", "relative_intensity": 100, "raman_active": true, "kinetic_energy": "F 88%", "motion": "stretches Ba–F"}, {"frequency_cm-1": 208, "symmetry": "B2 (∥ c)", "relative_intensity": 0, "raman_active": true, "kinetic_energy": "F 99%", "motion": "stretches Ba–F"}, {"frequency_cm-1": 243, "symmetry": "E (⊥ c)", "relative_intensity": 0, "raman_active": true, "kinetic_energy": "F 98%", "motion": "stretches Ba–F"}, {"frequency_cm-1": 264, "symmetry": "B2 (∥ c)", "relative_intensity": 87, "raman_active": true, "kinetic_energy": "F 84%", "motion": "stretches Ba–F"}]}, "structure": {"cell": {"a": 4.426, "c": 9.392}, "sites": [["Ba", "2g", 0, 0.5, 0.3457], ["Zn", "1a", 0, 0, 0], ["Te", "2g", 0, 0.5, 0.8381], ["F", "1c", 0.5, 0.5, 0.5], ["F", "1d", 0, 0, 0.5]], "relaxed_in": "r²SCAN+rVV10", "starting_structure": "a calculated one from the Open Quantum Materials Database"}, "ground_state": {"method": "r²SCAN+rVV10", "program": "dft", "energy_above_hull_meV_per_atom": 2, "magnetic_order": "none"}, "notes_on_the_results": {"notes": ["The second strongest line, at 264 cm⁻¹, is 87% as strong as the strongest, so a small error could make them change places.", "The Born charges, as means over directions and each element's atoms, are 2.93 for Ba, 1.94 for Zn, −2.11 for Te and −1.78 for F. A line's dipole needn't follow from the mean Born charges, since their principal values run from 1.13 to 2.34 for Zn, from −3.30 to −1.51 for Te and from −2.36 to −1.50 for F."]}, "run_times": {"this_property": ["r²SCAN+rVV10 finite-difference Γ-point phonons with their ground state (7 atoms, 72 k-points): 32 s on 16 vCPUs (Intel Xeon).", "r²SCAN DFPT permittivity and Born charges with their ground state (7 atoms, 72 k-points, 200-point k-mesh for the density and further k-points of its own for the field's response): 47 s on 4 vCPUs (AMD EPYC).", "Together these used 12 vCPU-minutes."]}}